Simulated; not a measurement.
{"formula": "K3AsBr6", "space_group": "P2_1/c", "property": "effective masses", "method": {"name": "r²SCAN+rVV10 without spin–orbit coupling or phonons, as the bare bands' conductivity masses, averaged over each edge's carriers at 300 K", "program": "The DFT code and BoltzTraP2 26.3.1", "known_error": "We have no test on bands as narrow as its holes', whose masses depend strongly on the functional, and whose real carriers often hop as small polarons, while in our tests the electrons' masses of 12 semiconductors were 8% off HSE06's."}, "notes": ["A carrier's mass is the harmonic mean over directions.", "The distance to the next band is the least at one k-point, among the states within 0.1 eV of the edge.", "Spin–orbit coupling splits a degenerate valence top, and can make the holes' density-of-states mass lighter.", "Coordinates of k are in the reciprocal axes of the conventional cell.", "The remaining notes are on the crystal's structure and ground state.", "The gap of a halide in r²SCAN+rVV10 is typically 25 to 35% too narrow, by our tests."], "caution": "The crystal's structure or ground state is in some doubt; see the notes after the results.", "values": {"electron_mass_mₑ": 2.0, "electron_masses_by_direction_mₑ": {"along b": 1.1, "at 14° from a": 2.5, "at 14° from the normal to the ab plane": 4.3}, "electron_density_of_states_mass_mₑ": 2.1, "effective_density_of_conduction_states_at_300_K_per_cm3": 7.9e+19, "conduction_bottom_at": "zone-boundary point k = (0.5, 0, 0)", "distance_to_the_next_conduction_band_eV": 0.0, "hole_mass_mₑ": 5.6, "hole_masses_by_direction_mₑ": {"at 8° from the normal to the ab plane": 4.2, "at 8° from a": 5.9, "along b": 7.7}, "hole_density_of_states_mass_mₑ": 6.3, "effective_density_of_valence_states_at_300_K_per_cm3": 4e+20, "valence_top_at": "zone-boundary point k = (0, 0.5, 0.5)", "distance_to_the_next_valence_band_eV": 0.0}, "structure": {"cell": {"a": 7.399, "b": 8.17, "c": 13.091, "beta": 123.69}, "sites": [["K", "2a", 0, 0, 0], ["K", "4e", 0.2136, 0.095, 0.7524], ["As", "2d", 0.5, 0, 0.5], ["Br", "4e", 0.1452, 0.1635, 0.4437], ["Br", "4e", 0.2837, 0.717, 0.4354], ["Br", "4e", 0.401, 0.0403, 0.2734]], "relaxed_in": "r²SCAN+rVV10", "starting_structure": "a calculated one from the Alexandria database"}, "ground_state": {"method": "r²SCAN+rVV10", "program": "dft", "energy_above_hull_meV_per_atom": 23, "magnetic_order": "none"}, "notes_on_the_results": {"notes": ["Two bands meet at the valence top, to within 5 meV.", "The remaining notes are on the crystal's structure and ground state.", "Learned potentials relaxed some other structures of this formula and put them higher, and DFT didn't calculate them, so one may still be lower."]}, "run_times": {"this_property": ["r²SCAN+rVV10 single point with band energies, 5 runs (20 atoms, 18 k-points): from 15 s (bands at 32 k-points) to 59 s (bands at 320 k-points) on 16 vCPUs, summing to 2.3 min.", "BoltzTraP2, band interpolation and Boltzmann transport (20 atoms, 10 bands, 390 irreducible k-points): 5 s on 4 vCPUs (AMD EPYC).", "Together these used 38 vCPU-minutes."]}}